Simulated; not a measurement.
{"material": "amorphous SiO₂/largely crystalline HfO₂ with an oxide layer of Ti, at 10.9×10¹⁴ cations/cm²", "family": "thinner and thicker dipole layers between amorphous silica and largely crystalline hafnia", "design": {"dopant": "Ti", "codopant": null, "share": 50, "cations": 12}, "added_cations_1e14_per_cm2": {"Ti": 10.88}, "method": "Learned potentials made this structure. NEP89 quenched the two films, and PET-MAD relaxed them, and then, with every mass set to 25 u, melted the middle of the stack at 5000 K, held it at 3200 K for 4.5 ps, cooled it to 1400 K in 9 ps and then to 100 K, and relaxed it. r²SCAN at 500 eV (PAW, Γ point, dipole correction) then relaxed it for up to 12 steps, towards 0.12 eV/Å. Atoms tagged 0 stayed where the potentials put them, and those tagged 2 moved as one body. The undoped stacks' and crystalline oxides' values were calculated beforehand in the DFT code, with the same PAW files. A threshold shift is the vacuum step of a blank, which is the same stack with a layer of HfO₂, less this stack's. The blank's layer has as many cations as this one. What HSE06 adds to the blank is taken from a blank with eight. No cell was tested for whether bonds still join the silica to the hafnia.", "check_against_measurements": "At this dose the method failed its check. With La, Al and Y, mean shifts from the blank were 0.37 V off, where predicting no shift gives 0.29, though the three came out in the measured order. From the stack with no layer, which wasn't the check's zero, they were 0.20 V off. The measured values were interpolated or scaled from other doses, and the other elements and quantities are unchecked at this one. Measured with Ti alone, in other stacks: about +0.25 V for 1 nm of its oxide (Maeng et al., Applied Physics Letters 96, 082905, 2010).", "limits": "There is no silicon channel, gate metal or fixed charge, and the layer was put at the interface by hand. The potentials have no explicit long-range electrostatics. PET-MAD's energies favour large dipoles more than r²SCAN's do, so it probably exaggerates differences between layers. The slab's free faces can set its gap. The melt's height is fixed by an assumed volume for each oxide, which the added thickness mostly repeats.", "note": "This is one small glass. Its step scatters from glass to glass by 0.6 to 1.2 V, depending on the layer, so only the mean of many is a prediction. A state's shares are as the DFT code divides it among the atoms, and another division would give other shares.", "zero_of_the_shifts": "The blank only adds HfO₂ to HfO₂, which should shift nothing, yet its vacuum step lies 0.41 ± 0.05 V from that of the stack with no layer, for an unknown cause. So the zero of these shifts is unsure by about that much, and those from the blank were mostly more negative than the measured ones. This layer's mean shift is negative from the blank and positive from the stack with no layer, so the calculation doesn't show which way it moves a threshold.", "threshold_shift_of_all_cells_V": {"mean": -0.198, "standard_error": 0.073, "cells": 126, "mean_from_the_stack_with_no_layer": 0.211}, "r2SCAN": {"vacuum_step_hafnia_less_silica_eV": -1.5, "slab_gap_eV": 2.966, "highest_filled_state_shares": {"O": 0.94, "Si": 0.0, "Hf": 0.05, "Ti": 0.01}, "lowest_empty_state_shares": {"O": 0.18, "Si": 0.0, "Hf": 0.02, "Ti": 0.8}, "threshold_shift_V": -0.248, "largest_force_left_eV_per_angstrom": 0.06, "dopants": {"Ti": {"effective_coordination_number": 4.25, "oxygen_bond_angstrom": 1.867, "share_of_its_oxygens_on_Si": 0.32, "share_of_its_oxygens_on_Hf": 0.43}}, "Si_O_Si_bridges": 42, "oxygens_on_one_Si": 12, "O_O_bonds": 0}, "structure_from_the_learned_potentials": {"cell_angstrom": [10.5, 10.5, 30.0], "elements": "O Si O O O Si Si Si Si O O Si O O O O Si O O O O O O Si O Si O O O O O Si O O O O Si O O Si O O Si O Si Si O O O Si Si Si Si O Si Si O Si O O O Si Si O O O O O O O O O O Hf O O O Hf Hf Hf O O O Hf O O O O Hf Hf Hf Hf O Hf Hf O O O O O Hf Hf O O O Hf Hf Hf O O O O O O O Hf O O O O O O O Hf O O Hf Hf Hf O O Hf O O O O Hf O O O O O O Hf O Ti O Ti O O O O O O O Ti Ti Ti O Ti Ti Ti O O O O Ti O O O O O O O Ti Ti O Ti O O", "tags": "100111011111110000011000110101110111101010111000010100011101000001110001222211122121211111112122112221212221222211121112211212122111221122112212111111111111111111111111111111111111", "positions_angstrom": [[3.45, 0.521, 12.073], [4.524, 10.298, 5.786], [1.972, 4.996, 6.332], [3.257, 0.202, 9.594], [1.479, 4.141, 10.107], [4.364, 3.733, 14.206], [3.104, 3.962, 6.902], [9.933, 5.648, 11.683], [6.411, 7.791, 10.213], [10.443, 8.541, 10.654], [9.913, 3.988, 11.584], [3.311, 9.446, 12.691], [4.914, 4.105, 12.688], [6.312, 2.0, 12.112], [4.598, 0.019, 7.424], [3.506, 0.895, 5.122], [0.924, 6.164, 6.797], [7.426, 4.479, 6.179], [9.435, 8.549, 8.496], [7.37, 4.1, 13.418], [7.693, 8.558, 10.83], [1.912, 10.171, 6.727], [0.801, 6.593, 8.366], [9.848, 1.529, 6.13], [9.064, 6.246, 12.93], [7.015, 4.586, 14.917], [3.828, 8.836, 5.561], [1.002, 6.562, 14.62], [4.62, 3.964, 6.235], [0.156, 2.677, 15.71], [3.63, 5.618, 10.638], [10.266, 7.445, 9.386], [3.237, 8.404, 8.08], [7.861, 3.698, 16.006], [6.663, 0.298, 14.494], [3.369, 8.342, 11.49], [2.894, 1.334, 10.716], [7.57, 10.186, 7.379], [5.351, 2.972, 17.627], [2.565, 8.672, 6.606], [9.153, 10.118, 12.395], [9.697, 3.078, 6.536], [6.419, 3.639, 12.164], [5.605, 7.11, 11.454], [4.024, 6.824, 11.65], [2.15, 1.126, 6.005], [9.974, 0.565, 7.443], [9.91, 5.659, 6.413], [6.497, 2.114, 6.766], [3.073, 4.276, 9.916], [7.138, 0.727, 6.195], [9.069, 9.443, 10.939], [8.919, 4.444, 6.884], [8.658, 4.427, 8.503], [4.135, 9.626, 8.708], [7.247, 4.912, 9.29], [5.409, 8.88, 9.457], [0.916, 3.335, 11.409], [6.092, 4.233, 8.381], [1.327, 1.753, 11.038], [2.488, 2.455, 6.901], [8.942, 10.105, 8.261], [6.124, 3.7, 6.838], [1.508, 7.546, 6.123], [8.492, 1.073, 5.35], [6.928, 6.529, 9.294], [8.873, 0.113, 9.801], [6.996, 4.307, 10.802], [3.309, 4.565, 8.367], [6.03, 0.002, 5.25], [0.724, 1.404, 5.273], [3.54, 6.383, 13.133], [3.647, 2.729, 23.06], [5.397, 3.846, 23.341], [0.15, 5.256, 22.859], [5.391, 5.217, 24.81], [7.186, 3.011, 19.716], [7.093, 5.019, 20.554], [10.33, 6.123, 20.919], [7.15, 1.263, 24.45], [7.148, 0.006, 22.869], [9.271, 1.337, 20.811], [1.896, 10.467, 24.822], [3.448, 0.706, 20.835], [7.145, 7.98, 23.052], [5.284, 9.068, 21.273], [9.125, 7.13, 16.544], [1.635, 7.733, 16.95], [1.73, 6.341, 18.498], [3.777, 7.711, 20.722], [0.132, 2.726, 20.307], [3.015, 9.325, 17.464], [3.636, 5.257, 22.859], [7.822, 10.089, 17.788], [8.901, 3.845, 23.344], [8.894, 5.22, 24.811], [9.601, 10.021, 18.642], [7.302, 6.144, 15.26], [8.903, 10.467, 24.821], [5.398, 10.468, 24.824], [5.395, 9.098, 23.351], [3.462, 4.408, 20.5], [3.644, 0.005, 22.867], [0.402, 7.725, 19.869], [0.15, 2.73, 23.062], [3.641, 6.508, 24.445], [1.898, 3.847, 23.348], [0.239, 9.848, 20.451], [0.149, 0.007, 22.863], [0.144, 7.981, 23.054], [5.401, 2.41, 24.87], [1.89, 7.66, 24.874], [0.314, 4.992, 19.433], [7.692, 8.483, 14.018], [5.364, 4.166, 21.234], [3.649, 1.26, 24.45], [5.276, 1.393, 21.303], [8.366, 6.61, 20.818], [4.002, 8.324, 15.897], [1.9, 2.41, 24.878], [5.395, 7.657, 24.872], [2.255, 9.215, 21.204], [3.31, 5.119, 18.716], [7.142, 6.51, 24.44], [9.022, 4.117, 21.218], [7.14, 5.256, 22.855], [7.137, 8.308, 20.584], [8.896, 9.098, 23.347], [0.15, 1.259, 24.451], [7.732, 1.642, 17.429], [9.236, 0.165, 16.186], [7.188, 1.316, 20.968], [7.152, 2.731, 23.057], [8.891, 7.66, 24.871], [7.619, 8.061, 18.671], [1.747, 3.708, 21.282], [1.893, 9.098, 23.348], [3.643, 7.981, 23.06], [3.358, 7.866, 18.834], [5.711, 6.699, 20.497], [1.894, 5.218, 24.821], [8.899, 2.41, 24.877], [8.901, 9.143, 21.275], [0.144, 6.512, 24.444], [2.382, 6.276, 20.792], [7.569, 6.909, 17.208], [3.953, 0.079, 18.988], [1.933, 5.564, 13.413], [2.929, 4.247, 14.796], [7.007, 10.358, 19.63], [4.466, 2.104, 14.276], [2.644, 2.226, 17.021], [0.957, 6.132, 11.981], [8.782, 1.552, 14.107], [6.762, 8.768, 16.536], [8.958, 2.065, 15.744], [0.374, 0.432, 17.526], [5.318, 9.423, 15.517], [2.122, 9.114, 13.696], [8.672, 10.124, 14.135], [5.445, 0.932, 13.331], [4.043, 1.765, 18.009], [1.524, 10.128, 16.189], [1.716, 3.759, 12.744], [4.59, 0.172, 16.627], [9.503, 6.26, 10.229], [8.835, 7.215, 14.474], [3.516, 2.478, 19.653], [1.276, 4.973, 17.005], [10.027, 8.753, 14.619], [1.473, 10.088, 18.704], [1.404, 1.148, 20.79], [5.449, 4.371, 15.222], [3.646, 2.769, 10.385], [1.265, 8.364, 15.167], [1.702, 3.555, 16.164], [0.176, 2.054, 18.396], [7.04, 3.321, 17.891], [4.714, 9.598, 13.554], [7.275, 5.267, 18.322]]}, "structure_after_r2SCAN": {"cell_angstrom": [10.5, 10.5, 30.0], "elements": "O Si O O O Si Si Si Si O O Si O O O O Si O O O O O O Si O Si O O O O O Si O O O O Si O O Si O O Si O Si Si O O O Si Si Si Si O Si Si O Si O O O Si Si O O O O O O O O O O Hf O O O Hf Hf Hf O O O Hf O O O O Hf Hf Hf Hf O Hf Hf O O O O O Hf Hf O O O Hf Hf Hf O O O O O O O Hf O O O O O O O Hf O O Hf Hf Hf O O Hf O O O O Hf O O O O O O Hf O Ti O Ti O O O O O O O Ti Ti Ti O Ti Ti Ti O O O O Ti O O O O O O O Ti Ti O Ti O O", "tags": "100111011111110000011000110101110111101010111000010100011101000001110001222211122121211111112122112221212221222211121112211212122111221122112212111111111111111111111111111111111111", "positions_angstrom": [[3.6, 0.507, 12.093], [4.524, 10.298, 5.786], [1.972, 4.996, 6.332], [3.284, 0.185, 9.617], [1.589, 4.098, 10.172], [4.721, 3.737, 14.228], [3.104, 3.962, 6.902], [10.086, 5.63, 11.66], [6.464, 7.79, 10.162], [10.514, 8.546, 10.614], [10.018, 3.974, 11.591], [3.655, 9.447, 12.688], [5.181, 4.116, 12.696], [6.605, 2.014, 12.099], [4.598, 0.019, 7.424], [3.506, 0.895, 5.122], [0.924, 6.164, 6.797], [7.426, 4.479, 6.179], [9.435, 8.549, 8.496], [7.66, 4.108, 13.384], [7.752, 8.55, 10.778], [1.912, 10.171, 6.727], [0.801, 6.593, 8.366], [9.848, 1.529, 6.13], [9.258, 6.268, 12.91], [7.392, 4.564, 14.91], [3.828, 8.836, 5.561], [1.13, 6.519, 14.6], [4.62, 3.964, 6.235], [0.65, 2.56, 15.768], [3.759, 5.582, 10.624], [10.291, 7.449, 9.375], [3.237, 8.404, 8.08], [8.278, 3.615, 15.919], [7.106, 0.344, 14.502], [3.568, 8.333, 11.496], [2.995, 1.31, 10.766], [7.57, 10.186, 7.379], [5.958, 2.888, 17.564], [2.565, 8.672, 6.606], [9.247, 10.085, 12.336], [9.697, 3.078, 6.536], [6.672, 3.652, 12.158], [5.736, 7.062, 11.424], [4.158, 6.786, 11.639], [2.15, 1.126, 6.005], [9.974, 0.565, 7.443], [9.91, 5.659, 6.413], [6.497, 2.114, 6.766], [3.17, 4.241, 9.923], [7.138, 0.727, 6.195], [9.128, 9.429, 10.886], [8.919, 4.444, 6.884], [8.658, 4.427, 8.503], [4.135, 9.626, 8.708], [7.266, 4.928, 9.263], [5.436, 8.873, 9.431], [1.012, 3.295, 11.468], [6.092, 4.233, 8.381], [1.435, 1.723, 11.11], [2.488, 2.455, 6.901], [8.942, 10.105, 8.261], [6.124, 3.7, 6.838], [1.508, 7.546, 6.123], [8.492, 1.073, 5.35], [6.975, 6.545, 9.218], [8.9, 0.127, 9.791], [7.131, 4.346, 10.78], [3.309, 4.565, 8.367], [6.03, 0.002, 5.25], [0.724, 1.404, 5.273], [3.682, 6.327, 13.113], [4.356, 2.67, 23.0], [6.106, 3.787, 23.281], [0.859, 5.197, 22.799], [6.099, 5.158, 24.75], [7.851, 2.965, 19.681], [7.792, 4.963, 20.509], [11.027, 6.112, 20.886], [7.859, 1.204, 24.391], [7.857, -0.052, 22.809], [9.966, 1.276, 20.763], [2.605, 10.408, 24.763], [4.156, 0.631, 20.766], [7.853, 7.921, 22.992], [5.972, 9.02, 21.218], [9.658, 7.186, 16.46], [2.232, 7.654, 16.848], [2.403, 6.275, 18.44], [4.474, 7.67, 20.622], [0.831, 2.679, 20.306], [3.612, 9.249, 17.347], [4.344, 5.198, 22.8], [8.46, 10.018, 17.769], [9.61, 3.786, 23.284], [9.603, 5.161, 24.751], [10.266, 10.01, 18.591], [7.78, 6.085, 15.319], [9.611, 10.408, 24.761], [6.106, 10.409, 24.764], [6.104, 9.039, 23.291], [4.168, 4.337, 20.423], [4.353, -0.054, 22.807], [1.106, 7.685, 19.808], [0.858, 2.671, 23.002], [4.35, 6.449, 24.385], [2.607, 3.788, 23.288], [0.935, 9.816, 20.383], [0.858, -0.051, 22.803], [0.852, 7.923, 22.995], [6.11, 2.351, 24.81], [2.599, 7.601, 24.814], [1.015, 4.967, 19.428], [7.999, 8.496, 14.2], [6.062, 4.124, 21.178], [4.358, 1.202, 24.391], [5.969, 1.35, 21.246], [9.064, 6.55, 20.784], [4.659, 8.181, 15.846], [2.609, 2.351, 24.818], [6.104, 7.599, 24.813], [2.974, 9.162, 21.126], [3.973, 5.04, 18.634], [7.851, 6.452, 24.38], [9.718, 4.051, 21.172], [7.849, 5.197, 22.795], [7.842, 8.256, 20.556], [9.604, 9.039, 23.287], [0.858, 1.2, 24.391], [8.348, 1.6, 17.437], [9.728, 0.118, 16.135], [7.88, 1.267, 20.927], [7.86, 2.672, 22.997], [9.6, 7.601, 24.812], [8.391, 8.002, 18.666], [2.471, 3.658, 21.229], [2.602, 9.039, 23.288], [4.352, 7.922, 23.001], [3.994, 7.813, 18.733], [6.411, 6.663, 20.403], [2.603, 5.159, 24.761], [9.608, 2.352, 24.818], [9.62, 9.08, 21.223], [0.852, 6.453, 24.384], [3.113, 6.222, 20.726], [8.146, 6.873, 17.224], [4.628, -0.003, 18.9], [2.076, 5.505, 13.412], [3.259, 4.191, 14.759], [7.694, 10.287, 19.617], [4.868, 2.107, 14.306], [3.222, 2.136, 16.967], [1.124, 6.085, 11.955], [9.283, 1.523, 14.054], [7.272, 8.713, 16.668], [9.438, 2.011, 15.707], [0.99, 0.443, 17.477], [5.934, 9.281, 15.445], [2.566, 9.005, 13.774], [9.043, 10.12, 14.112], [5.852, 0.936, 13.371], [4.653, 1.669, 17.929], [2.014, 10.043, 16.125], [1.766, 3.712, 12.836], [5.113, 0.066, 16.49], [9.582, 6.25, 10.239], [9.251, 7.216, 14.471], [4.19, 2.398, 19.583], [1.811, 4.923, 16.987], [10.417, 8.787, 14.467], [2.139, 10.093, 18.615], [2.108, 1.092, 20.745], [5.816, 4.401, 15.224], [3.75, 2.739, 10.398], [1.611, 8.322, 15.167], [2.191, 3.459, 16.202], [0.86, 2.054, 18.4], [7.637, 3.263, 17.862], [5.116, 9.617, 13.454], [7.918, 5.206, 18.287]]}, "run_times": ["melt and quench of 2 cells with the learned potential PET-MAD, 64 runs (180 atoms): 2,387 to 5,662 s each on 4 vCPUs (AMD EPYC, Intel Xeon).", "r²SCAN relaxation, 128 runs (180 atoms): 97 to 650 s each on 16 vCPUs (AMD EPYC, Intel Xeon).", "HSE06 single point, 4 runs (180 atoms): 464 to 600 s each on 16 vCPUs (AMD EPYC)."]}